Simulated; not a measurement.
{"formula": "Zr2Au3Al5", "space_group": "Cmc2_1", "property": "Bader charges", "method": {"name": "r²SCAN, with Bader's analysis of the density", "program": "our DFT code", "known_error": "In our tests on over 100 crystals, our DFT code's and VASP's mean charges of an element differed by 0.01 e in the median, and by about 0.3 e at most, in perchlorates, where our DFT code's match a calculation with all the electrons."}, "notes": ["Sites are numbered by element in the order of the structure's list, and are given only where an element's atoms differ by 0.05 e or more.", "A Bader charge is not an oxidation state: in a salt it's usually smaller, and in an alloy it also counts how the atoms share the space.", "Our own script averages the atoms' charges, and gives any maximum of the density on a bond between two like atoms of a non-metal or metalloid to those atoms.", "Electrons between the atoms, as in an electride, count as an atom's unless the density has a maximum there.", "The values leave out spin–orbit coupling."], "structure": {"cell": {"a": 4.242, "b": 24.465, "c": 6.789}, "sites": [["Zr", "4a", 0, 0.0178, 0], ["Zr", "4a", 0, 0.3252, 0.0091], ["Au", "4a", 0, 0.1073, 0.7441], ["Au", "4a", 0, 0.2762, 0.533], ["Au", "4a", 0, 0.4494, 0.7895], ["Al", "4a", 0, 0.1028, 0.3551], ["Al", "4a", 0, 0.2077, 0.8188], ["Al", "4a", 0, 0.2113, 0.2366], ["Al", "4a", 0, 0.3812, 0.4977], ["Al", "4a", 0, 0.449, 0.1747]], "relaxed_in": "r²SCAN", "starting_structure": "a calculated one from the Alexandria database"}, "values": {"mean_charges_e": {"Zr": 1.46, "Au": -3.43, "Al": 1.47}, "charges_of_unlike_sites_e": {"Zr1": 1.57, "Zr2": 1.35, "Au1": -3.29, "Au2": -3.67, "Au3": -3.34, "Al1": 1.18, "Al2": 1.74, "Al3": 1.22, "Al4": 1.65, "Al5": 1.58}, "mean_basin_volumes_Å3": {"Zr": 15.6, "Au": 33.0, "Al": 9.2}}, "ground_state": {"method": "r²SCAN", "program": "our DFT code", "energy_above_hull_meV_per_atom": 18, "magnetic_order": "none"}, "run_times": {"this_property": ["Our DFT code, r²SCAN single point with Bader charges (20 atoms, 288 k-points): 57 s on 16 vCPUs (Intel Xeon)."]}}